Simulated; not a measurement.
{"material": "amorphous SiO₂/largely crystalline HfO₂ with an oxide layer of 75% Gd and 25% Ba", "family": "dipole layers between amorphous silica and largely crystalline hafnia", "design": {"dopant": "Ba", "codopant": "Gd", "share": 75}, "added_cations_1e14_per_cm2": {"Ba": 1.81, "Gd": 5.44}, "method": "Learned potentials made this structure. NEP89 quenched the two films, and PET-MAD relaxed them, and then, with every mass set to 25 u, melted the middle of the stack at 5000 K, held it at 3200 K for 4.5 ps, cooled it to 1400 K in 9 ps and then to 100 K, and relaxed it. r²SCAN in VASP at 420 eV (PAW, Γ point, dipole correction) then relaxed it for up to 12 steps, towards 0.12 eV/Å. Atoms tagged 0 stayed where the potentials put them, and those tagged 2 moved as one body. A threshold shift is the vacuum step of a blank, which is the same stack with a layer of HfO₂, less this stack's. The learned potential is poor for open 4f shells, so it melted Y in place of Gd, and only the DFT relaxation tells the two apart. There Gd is trivalent, with its 4f electrons held in the core, so their levels are left out of the gap. Our DFT code has no PAW file of Eu, Gd or Yb with 4f in the core, so VASP calculated these cells. The undoped ones are our DFT code's.", "check_against_measurements": "This method missed its check: for six elements, differences between mean shifts were 0.32 V off, where 0.25 was allowed and predicting no change gives 0.44. That supports a large change's direction, and not its size. The other quantities are unchecked. No measured shift was compared for Ba. Measured with Gd alone, in other stacks: about −0.35 V from a cap of unknown dose, though +0.11 V without the gate's silicon overlayer (Caraveo-Frescas et al., Applied Physics Letters, 2012).", "limits": "There is no silicon channel, gate metal or fixed charge, and the layer was put at the interface by hand. The potentials have no explicit long-range electrostatics. PET-MAD's energies favour large dipoles more than r²SCAN's do, so it probably exaggerates differences between layers. The slab's free faces can set its gap. The melt's height is fixed by an assumed volume for each oxide, which the added thickness mostly repeats.", "note": "This is one small glass. Its step scatters from glass to glass by 0.6 to 1.2 V, depending on the layer, so only the mean of many is a prediction. A state's shares are of its weight inside VASP's PAW spheres, and another division would give other shares.", "zero_of_the_shifts": "The blank only adds HfO₂ to HfO₂, which should shift nothing, yet its vacuum step lies 0.26 ± 0.05 V from that of the stack with no layer, for an unknown cause. So the zero of these shifts is unsure by about that much, and those from the blank were mostly more negative than the measured ones.", "threshold_shift_of_all_cells_V": {"mean": -0.857, "standard_error": 0.074, "cells": 128, "mean_from_the_stack_with_no_layer": -0.592}, "r2SCAN": {"vacuum_step_hafnia_less_silica_eV": -1.722, "slab_gap_eV": 3.558, "highest_filled_state_shares": {"Si": 0.01, "O": 0.93, "Hf": 0.03, "Gd": 0.03, "Ba": 0.0}, "lowest_empty_state_shares": {"Si": 0.0, "O": 0.15, "Hf": 0.85, "Gd": 0.01, "Ba": 0.0}, "threshold_shift_V": 0.242, "largest_force_left_eV_per_angstrom": 0.209, "dopants": {"Ba": {"effective_coordination_number": 5.21, "oxygen_bond_angstrom": 2.82, "share_of_its_oxygens_on_Si": 0.73, "share_of_its_oxygens_on_Hf": 0.45}, "Gd": {"effective_coordination_number": 5.39, "oxygen_bond_angstrom": 2.281, "share_of_its_oxygens_on_Si": 0.44, "share_of_its_oxygens_on_Hf": 0.52}}, "Si_O_Si_bridges": 41, "oxygens_on_one_Si": 14, "O_O_bonds": 0}, "structure_from_the_learned_potentials": {"cell_angstrom": [10.5, 10.5, 30.0], "elements": "Si O Si O O O O O O Si O O Si O O O Si O O O Si O O O Si O O O O O Si O Si Si Si Si Si Si O O O O O Si Si O O O Si O O Si O Si Si O O Si O Si O O O O Si O O O O O Si O O Hf O O O O O O O O Hf Hf O Hf O O Hf O O O O O O O O O Hf Hf Hf Hf Hf Hf Hf O Hf O O O O O Hf Hf Hf Hf O O O Hf O O O Hf O O O Hf O O O O O Hf Hf O O O O Hf O Hf O O O O O O O O Gd Gd O Gd O Ba Gd O Ba O Gd O Gd", "tags": "0010100110000100011111110000010100001110001101101101011001100100011011102112212211121121212121122212121112211112112122112222112222121221121212211111111111111111111", "positions_angstrom": [[4.132, 8.754, 6.198], [2.688, 8.373, 5.497], [8.799, 9.796, 13.755], [7.721, 10.191, 6.56], [3.63, 5.236, 13.005], [3.812, 10.216, 6.806], [1.936, 1.716, 6.317], [4.703, 9.826, 9.637], [4.377, 9.091, 12.398], [5.612, 3.394, 6.91], [0.353, 2.418, 8.407], [10.269, 0.332, 6.913], [8.254, 7.881, 8.734], [9.073, 2.618, 10.584], [8.756, 3.938, 8.169], [3.432, 5.638, 8.617], [9.342, 2.672, 9.0], [5.038, 1.805, 10.417], [10.455, 6.981, 11.895], [6.742, 3.946, 10.909], [5.749, 6.771, 16.164], [8.22, 3.648, 13.037], [5.533, 5.586, 17.234], [1.242, 6.09, 9.856], [0.407, 1.832, 6.868], [3.043, 1.366, 8.586], [9.001, 9.326, 8.717], [4.945, 4.82, 6.487], [0.233, 7.231, 5.818], [8.156, 0.692, 13.448], [9.237, 6.753, 6.257], [3.186, 7.811, 10.352], [8.638, 3.799, 6.542], [2.546, 6.866, 9.242], [3.883, 5.871, 7.062], [1.753, 7.31, 6.344], [0.402, 5.601, 11.137], [2.66, 0.72, 16.009], [2.949, 0.142, 10.988], [9.83, 2.774, 6.041], [2.514, 5.866, 6.166], [5.71, 3.415, 8.515], [1.404, 4.552, 11.882], [3.037, 4.104, 12.048], [7.04, 8.724, 6.341], [9.769, 6.7, 14.826], [10.061, 9.85, 14.795], [8.46, 1.379, 8.522], [5.4, 3.385, 10.122], [2.969, 2.619, 12.633], [4.424, 7.41, 7.087], [8.906, 7.541, 11.782], [5.634, 8.903, 5.536], [8.294, 7.123, 14.503], [8.347, 3.795, 11.459], [9.16, 6.843, 7.88], [8.917, 5.226, 5.829], [3.937, 0.776, 9.813], [8.185, 7.466, 10.306], [3.354, 1.25, 7.018], [6.888, 8.104, 7.862], [9.389, 4.988, 10.96], [7.098, 3.296, 6.245], [4.581, 2.198, 6.506], [8.854, 0.055, 7.672], [4.08, 4.138, 10.716], [9.1, 9.042, 12.329], [1.863, 7.658, 7.964], [7.904, 6.761, 12.867], [6.033, 8.217, 16.886], [3.864, 9.162, 10.921], [8.114, 7.74, 5.594], [9.186, 1.573, 24.449], [5.732, 10.287, 16.251], [10.098, 0.639, 18.677], [6.377, 1.57, 24.499], [9.187, 5.075, 24.447], [8.067, 8.771, 20.64], [1.447, 3.322, 22.688], [3.942, 8.571, 24.45], [5.539, 10.026, 19.082], [0.363, 3.55, 19.12], [9.848, 0.139, 16.673], [10.481, 10.32, 24.076], [0.138, 8.727, 20.36], [1.765, 4.989, 18.595], [3.937, 1.578, 24.445], [5.284, 4.984, 20.668], [7.815, 1.572, 22.976], [7.868, 10.101, 17.598], [3.978, 6.821, 22.49], [5.245, 1.583, 20.559], [9.193, 8.573, 24.45], [0.191, 1.585, 20.835], [3.214, 2.165, 15.511], [3.934, 5.075, 24.451], [6.376, 5.071, 24.5], [3.972, 3.328, 22.49], [4.183, 3.291, 20.315], [5.231, 6.822, 24.076], [6.952, 8.58, 18.766], [2.566, 5.073, 22.974], [9.357, 6.987, 20.301], [9.318, 3.208, 20.353], [4.046, 6.64, 20.404], [6.697, 3.322, 22.686], [10.484, 6.822, 24.072], [0.44, 6.434, 19.271], [1.321, 1.104, 16.901], [8.1, 1.465, 20.771], [2.767, 1.632, 20.817], [9.223, 3.321, 22.492], [1.561, 8.384, 18.933], [1.417, 1.666, 19.137], [7.814, 5.072, 22.976], [4.007, 10.443, 20.365], [9.226, 10.32, 22.492], [1.128, 5.072, 24.497], [5.709, 7.287, 19.612], [9.535, 10.451, 20.464], [1.127, 1.571, 24.503], [6.384, 8.573, 24.502], [6.701, 10.321, 22.684], [5.227, 3.322, 24.074], [8.066, 3.344, 18.87], [2.912, 6.821, 18.693], [6.702, 6.823, 22.689], [5.234, 10.32, 24.074], [1.45, 10.322, 22.688], [3.977, 10.319, 22.493], [8.201, 6.945, 18.694], [9.227, 6.823, 22.49], [2.388, 10.306, 19.119], [2.57, 8.573, 22.976], [2.563, 1.572, 22.977], [1.93, 4.878, 16.687], [2.715, 4.992, 20.71], [1.453, 6.824, 22.682], [0.687, 8.852, 17.28], [10.477, 3.321, 24.076], [9.195, 1.833, 15.932], [7.819, 8.572, 22.977], [1.134, 8.57, 24.499], [3.113, 8.514, 20.816], [6.154, 1.678, 16.72], [3.84, 10.398, 16.789], [5.405, 3.358, 18.657], [7.127, 6.309, 15.312], [8.469, 5.128, 20.801], [2.861, 3.14, 18.672], [6.761, 5.141, 19.051], [7.381, 2.237, 14.648], [7.828, 8.708, 14.595], [5.67, 5.496, 13.52], [2.359, 10.376, 14.656], [1.562, 7.77, 14.942], [6.728, 1.606, 18.869], [5.741, 3.788, 14.751], [0.795, 3.399, 14.929], [4.652, 6.81, 15.013], [4.576, 3.53, 16.575], [5.602, 0.439, 14.461], [3.794, 0.684, 13.236]]}, "structure_after_r2SCAN": {"cell_angstrom": [10.5, 10.5, 30.0], "elements": "Si O Si O O O O O O Si O O Si O O O Si O O O Si O O O Si O O O O O Si O Si Si Si Si Si Si O O O O O Si Si O O O Si O O Si O Si Si O O Si O Si O O O O Si O O O O O Si O O Hf O O O O O O O O Hf Hf O Hf O O Hf O O O O O O O O O Hf Hf Hf Hf Hf Hf Hf O Hf O O O O O Hf Hf Hf Hf O O O Hf O O O Hf O O O Hf O O O O O Hf Hf O O O O Hf O Hf O O O O O O O O Gd Gd O Gd O Ba Gd O Ba O Gd O Gd", "tags": "0010100110000100011111110000010100001110001101101101011001100100011011102112212211121121212121122212121112211112112122112222112222121221121212211111111111111111111", "positions_angstrom": [[4.132, 8.754, 6.198], [2.688, 8.373, 5.497], [8.912, 9.941, 13.699], [7.721, 10.191, 6.56], [3.553, 5.335, 13.046], [3.812, 10.216, 6.806], [1.936, 1.716, 6.317], [4.739, 9.867, 9.595], [4.531, 9.104, 12.326], [5.612, 3.394, 6.91], [0.353, 2.418, 8.407], [10.269, 0.332, 6.913], [8.254, 7.881, 8.734], [9.125, 2.626, 10.586], [8.756, 3.938, 8.169], [3.432, 5.638, 8.617], [9.342, 2.672, 9.0], [4.997, 1.854, 10.451], [10.465, 7.008, 11.864], [6.804, 3.93, 10.88], [5.807, 7.075, 16.115], [8.389, 3.765, 12.984], [5.548, 5.924, 17.204], [1.238, 6.115, 9.826], [0.407, 1.832, 6.868], [3.043, 1.366, 8.586], [9.001, 9.326, 8.717], [4.945, 4.82, 6.487], [0.233, 7.231, 5.818], [8.24, 0.828, 13.405], [9.237, 6.753, 6.257], [3.241, 7.804, 10.332], [8.638, 3.799, 6.542], [2.546, 6.866, 9.242], [3.883, 5.871, 7.062], [1.753, 7.31, 6.344], [0.398, 5.632, 11.097], [2.787, 0.947, 15.918], [2.969, 0.111, 10.973], [9.83, 2.774, 6.041], [2.514, 5.866, 6.166], [5.71, 3.415, 8.515], [1.413, 4.598, 11.842], [3.055, 4.192, 12.039], [7.04, 8.724, 6.341], [9.85, 6.807, 14.822], [10.18, 10.03, 14.735], [8.46, 1.379, 8.522], [5.429, 3.418, 10.128], [2.99, 2.696, 12.578], [4.424, 7.41, 7.087], [8.949, 7.643, 11.765], [5.634, 8.903, 5.536], [8.383, 7.264, 14.488], [8.41, 3.842, 11.408], [9.16, 6.843, 7.88], [8.917, 5.226, 5.829], [3.939, 0.795, 9.81], [8.189, 7.507, 10.315], [3.354, 1.25, 7.018], [6.888, 8.104, 7.862], [9.407, 5.028, 10.837], [7.098, 3.296, 6.245], [4.581, 2.198, 6.506], [8.854, 0.055, 7.672], [4.181, 4.26, 10.77], [9.204, 9.149, 12.281], [1.863, 7.658, 7.964], [7.96, 6.89, 12.868], [6.168, 8.508, 16.829], [3.927, 9.164, 10.878], [8.114, 7.74, 5.594], [9.477, 1.94, 24.303], [5.828, 10.544, 16.227], [10.242, 1.037, 18.554], [6.668, 1.938, 24.353], [9.478, 5.442, 24.3], [8.327, 9.143, 20.498], [1.738, 3.689, 22.541], [4.233, 8.939, 24.304], [5.744, 10.358, 18.92], [0.624, 3.911, 19.016], [10.014, 0.41, 16.578], [10.772, 10.687, 23.93], [0.387, 9.075, 20.237], [2.013, 5.339, 18.49], [4.228, 1.945, 24.299], [5.524, 5.33, 20.513], [8.105, 1.94, 22.83], [8.073, 10.392, 17.442], [4.269, 7.188, 22.344], [5.494, 1.916, 20.424], [9.484, 8.941, 24.303], [0.465, 1.924, 20.696], [3.362, 2.362, 15.382], [4.225, 5.443, 24.304], [6.667, 5.438, 24.354], [4.263, 3.696, 22.344], [4.442, 3.626, 20.178], [5.522, 7.189, 23.93], [7.195, 8.92, 18.654], [2.856, 5.44, 22.828], [9.608, 7.347, 20.154], [9.576, 3.558, 20.223], [4.306, 6.994, 20.266], [6.988, 3.69, 22.54], [10.775, 7.189, 23.925], [0.686, 6.787, 19.14], [1.478, 1.404, 16.817], [8.379, 1.829, 20.673], [3.028, 2.0, 20.684], [9.514, 3.688, 22.346], [1.815, 8.733, 18.836], [1.64, 2.021, 18.999], [8.105, 5.44, 22.829], [4.239, 10.803, 20.225], [9.517, 10.688, 22.346], [1.418, 5.44, 24.351], [5.979, 7.655, 19.543], [9.804, 10.804, 20.34], [1.418, 1.938, 24.357], [6.674, 8.941, 24.355], [6.991, 10.688, 22.538], [5.517, 3.69, 23.928], [8.346, 3.693, 18.741], [3.15, 7.178, 18.58], [6.993, 7.191, 22.543], [5.525, 10.688, 23.928], [1.741, 10.69, 22.541], [4.268, 10.686, 22.347], [8.456, 7.324, 18.552], [9.518, 7.191, 22.343], [2.584, 10.668, 19.035], [2.86, 8.941, 22.83], [2.854, 1.94, 22.83], [2.171, 5.164, 16.59], [2.979, 5.347, 20.571], [1.744, 7.191, 22.536], [0.887, 9.185, 17.22], [10.768, 3.688, 23.93], [9.377, 2.083, 15.808], [8.109, 8.94, 22.831], [1.424, 8.938, 24.353], [3.371, 8.872, 20.683], [6.264, 1.936, 16.614], [3.938, 10.619, 16.731], [5.655, 3.674, 18.533], [7.172, 6.536, 15.309], [8.747, 5.488, 20.663], [3.1, 3.474, 18.548], [7.004, 5.486, 18.885], [7.492, 2.451, 14.588], [7.968, 8.858, 14.553], [5.632, 5.804, 13.43], [2.462, 10.537, 14.613], [1.662, 7.942, 14.926], [7.004, 1.934, 18.729], [5.824, 4.075, 14.633], [0.92, 3.648, 14.804], [4.702, 7.133, 14.964], [4.644, 3.832, 16.484], [5.711, 0.597, 14.417], [3.913, 0.772, 13.154]]}, "run_times": ["melt and quench of 2 cells with the learned potential PET-MAD, 64 runs (163 atoms): 2,073 to 5,103 s each on 4 vCPUs (AMD EPYC, Intel Xeon).", "r²SCAN relaxation in VASP, 128 runs (163 atoms): 1,079 to 4,768 s each on 16 vCPUs (AMD EPYC, Intel Xeon).", "HSE06 single point in VASP, 4 runs (163 atoms): 1,829 to 2,457 s each on 16 vCPUs (AMD EPYC, Intel Xeon)."]}